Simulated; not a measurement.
{"material": "amorphous SiO₂/largely crystalline HfO₂ with an oxide layer of 75% Dy and 25% Ta", "family": "dipole layers between amorphous silica and largely crystalline hafnia", "design": {"dopant": "Dy", "codopant": "Ta", "share": 25}, "added_cations_1e14_per_cm2": {"Dy": 5.44, "Ta": 1.81}, "method": "Learned potentials made this structure. NEP89 quenched the two films, and PET-MAD relaxed them, and then, with every mass set to 25 u, melted the middle of the stack at 5000 K, held it at 3200 K for 4.5 ps, cooled it to 1400 K in 9 ps and then to 100 K, and relaxed it. r²SCAN in our DFT code at 500 eV (PAW, Γ point, dipole correction) then relaxed it for up to 12 steps, towards 0.12 eV/Å. Atoms tagged 0 stayed where the potentials put them, and those tagged 2 moved as one body. The undoped stacks' and crystalline oxides' values were calculated beforehand in our DFT code, with the same PAW files. A threshold shift is the vacuum step of a blank, which is the same stack with a layer of HfO₂, less this stack's. The learned potential is poor for open 4f shells, so it melted Y in place of Dy, and only the DFT relaxation tells the two apart. There Dy is trivalent, with its 4f electrons held in the core, so their levels are left out of the gap.", "check_against_measurements": "This method missed its check: for six elements, differences between mean shifts were 0.32 V off, where 0.25 was allowed and predicting no change gives 0.44. That supports a large change's direction, and not its size. The other quantities are unchecked. Measured with Dy alone, in other stacks: about −0.25 V from a 1 nm cap, of which an unknown share reached the interface (Van Elshocht et al., Journal of Vacuum Science and Technology B 27, 209, 2009).", "limits": "There is no silicon channel, gate metal or fixed charge, and the layer was put at the interface by hand. The potentials have no explicit long-range electrostatics. PET-MAD's energies favour large dipoles more than r²SCAN's do, so it probably exaggerates differences between layers. The slab's free faces can set its gap. The melt's height is fixed by an assumed volume for each oxide, which the added thickness mostly repeats.", "note": "This is one small glass. Its step scatters from glass to glass by 0.6 to 1.2 V, depending on the layer, so only the mean of many is a prediction. A state's shares are as our DFT code divides it among the atoms, and another division would give other shares.", "caution": "Some of these results are doubtful; see the notes after them.", "zero_of_the_shifts": "The blank only adds HfO₂ to HfO₂, which should shift nothing, yet its vacuum step lies 0.26 ± 0.05 V from that of the stack with no layer, for an unknown cause. So the zero of these shifts is unsure by about that much, and those from the blank were mostly more negative than the measured ones.", "threshold_shift_of_all_cells_V": {"mean": -0.302, "standard_error": 0.072, "cells": 127, "mean_from_the_stack_with_no_layer": -0.039}, "r2SCAN": {"vacuum_step_hafnia_less_silica_eV": -1.214, "slab_gap_eV": 4.488, "highest_filled_state_shares": {"Si": 0.0, "O": 0.96, "Hf": 0.04, "Dy": 0.0, "Ta": 0.0}, "lowest_empty_state_shares": {"Si": 0.01, "O": 0.43, "Hf": 0.14, "Dy": 0.12, "Ta": 0.3}, "threshold_shift_V": -0.387, "largest_force_left_eV_per_angstrom": 0.856, "dopants": {"Dy": {"effective_coordination_number": 5.35, "oxygen_bond_angstrom": 2.266, "share_of_its_oxygens_on_Si": 0.48, "share_of_its_oxygens_on_Hf": 0.52}, "Ta": {"effective_coordination_number": 4.65, "oxygen_bond_angstrom": 1.904, "share_of_its_oxygens_on_Si": 0.1, "share_of_its_oxygens_on_Hf": 0.6}}, "Si_O_Si_bridges": 41, "oxygens_on_one_Si": 14, "O_O_bonds": 0}, "structure_from_the_learned_potentials": {"cell_angstrom": [10.5, 10.5, 29.0], "elements": "Si Si Si Si O Si O O O O O O O O Si O Si O O O O Si Si O Si O Si Si O Si O Si O O Si O O Si Si O Si O O O Si O Si O O O O O O O O Si O O O Si O O O O O O Si O O O Si O O O O Hf Hf Hf O O Hf O Hf O Hf O O Hf O O Hf Hf O O Hf Hf O O Hf Hf O O O O Hf O O Hf O Hf O O Hf O O O O O O O Hf O O O O Hf Hf O O O O O Hf Hf O O O O O O O O Hf Hf O Dy O O Ta O Dy O Dy Dy Ta Dy O O O O O O O Dy O O", "tags": "1011010101001010100110011001000000101001000111001101111100101101010111101222222221111221111221211111112211122121212122121112112122111222121222221111111111111111111111", "positions_angstrom": [[7.063, 10.346, 10.328], [0.029, 0.477, 6.103], [3.705, 2.985, 12.034], [1.218, 1.16, 9.665], [0.359, 4.674, 5.464], [8.406, 3.065, 14.066], [9.82, 3.483, 7.486], [4.072, 0.355, 16.172], [0.684, 6.24, 7.674], [6.835, 9.36, 11.575], [0.181, 1.954, 5.452], [3.672, 9.9, 7.755], [10.441, 7.525, 10.03], [10.15, 7.222, 5.475], [4.264, 4.092, 9.32], [7.643, 7.976, 5.553], [10.322, 6.167, 9.086], [6.54, 6.491, 7.351], [8.519, 3.264, 5.183], [5.941, 10.337, 9.138], [10.218, 9.234, 12.171], [5.299, 6.483, 8.363], [2.772, 0.63, 7.154], [2.147, 3.508, 11.742], [8.324, 2.359, 11.15], [7.267, 3.893, 7.405], [9.726, 9.904, 8.624], [1.466, 3.937, 10.304], [4.418, 3.445, 7.854], [9.18, 8.419, 5.98], [9.658, 9.838, 5.304], [4.358, 3.107, 6.284], [4.987, 6.878, 5.272], [2.139, 1.494, 8.382], [9.59, 8.445, 15.728], [1.559, 10.446, 6.312], [4.024, 1.407, 12.327], [0.732, 6.16, 6.044], [6.57, 6.749, 5.763], [5.043, 7.931, 9.046], [3.713, 6.039, 5.935], [9.44, 8.628, 7.599], [3.912, 6.239, 7.539], [4.549, 3.237, 10.668], [4.583, 9.478, 9.07], [3.806, 9.78, 10.482], [8.556, 4.02, 8.36], [9.779, 0.637, 7.548], [7.077, 1.367, 10.875], [8.759, 4.476, 14.703], [2.232, 6.563, 5.542], [0.624, 2.649, 9.816], [5.329, 5.318, 9.465], [9.618, 1.501, 11.553], [8.4, 3.276, 9.792], [10.492, 7.682, 11.689], [7.074, 5.351, 5.112], [8.817, 5.601, 8.683], [9.593, 9.927, 14.924], [9.993, 3.36, 5.875], [0.398, 5.126, 10.229], [1.896, 0.888, 11.129], [3.708, 4.437, 5.587], [0.576, 10.183, 9.447], [3.584, 1.677, 6.195], [0.43, 7.55, 15.393], [7.146, 3.866, 5.781], [2.688, 4.457, 9.388], [9.14, 6.952, 12.305], [8.475, 9.983, 9.606], [3.225, 0.112, 11.731], [5.812, 2.971, 5.55], [9.447, 8.509, 17.346], [0.727, 6.614, 23.835], [7.73, 6.614, 23.828], [4.23, 10.495, 22.357], [5.979, 2.66, 23.458], [7.729, 10.497, 22.359], [5.979, 4.13, 22.065], [9.481, 6.659, 21.872], [9.478, 2.659, 23.464], [7.722, 2.803, 20.039], [4.192, 9.422, 18.679], [2.782, 2.665, 17.746], [0.801, 9.473, 18.354], [5.98, 6.658, 21.872], [9.48, 4.131, 22.074], [4.212, 4.234, 18.386], [0.533, 7.972, 19.63], [4.213, 5.502, 20.139], [9.151, 1.265, 16.188], [7.73, 5.245, 22.355], [7.725, 3.807, 23.885], [4.197, 0.268, 20.26], [0.73, 5.247, 22.36], [7.661, 4.202, 18.563], [2.062, 1.511, 14.495], [2.628, 9.736, 12.926], [9.463, 1.622, 19.71], [2.405, 1.704, 19.738], [4.063, 3.858, 13.356], [8.837, 2.698, 17.724], [2.476, 1.411, 21.875], [2.478, 9.383, 22.074], [7.63, 9.563, 18.376], [7.426, 2.255, 15.109], [1.444, 9.84, 16.235], [0.727, 10.497, 22.361], [5.981, 1.408, 21.875], [6.006, 6.901, 19.708], [2.475, 6.662, 21.877], [7.716, 0.231, 20.118], [4.229, 5.246, 22.356], [2.49, 5.348, 18.196], [4.231, 6.612, 23.83], [7.541, 0.048, 16.554], [9.478, 9.382, 22.069], [4.23, 3.805, 23.883], [4.165, 2.823, 19.926], [5.98, 9.38, 22.068], [5.917, 1.696, 19.83], [5.822, 0.338, 18.36], [7.714, 5.467, 20.234], [0.729, 1.365, 23.835], [0.651, 2.765, 19.538], [9.532, 6.61, 19.756], [2.479, 2.659, 23.461], [7.922, 7.928, 19.626], [7.728, 9.056, 23.885], [0.726, 9.057, 23.886], [9.694, 2.052, 14.293], [0.76, 5.549, 20.273], [2.444, 6.747, 19.693], [2.478, 7.91, 23.462], [4.23, 9.054, 23.884], [0.729, 3.808, 23.888], [9.56, 0.25, 18.207], [7.729, 1.365, 23.834], [4.242, 7.997, 20.076], [4.228, 1.363, 23.829], [2.479, 4.132, 22.072], [9.478, 1.41, 21.878], [5.98, 7.908, 23.458], [9.478, 7.909, 23.458], [2.464, 0.243, 18.358], [5.841, 1.482, 16.402], [5.999, 5.456, 18.274], [1.167, 7.084, 12.666], [2.274, 1.066, 16.25], [3.581, 6.602, 14.678], [0.456, 0.73, 13.028], [0.541, 1.919, 16.702], [8.23, 8.819, 13.07], [10.086, 5.962, 14.106], [3.297, 4.8, 14.853], [2.232, 8.267, 14.431], [5.979, 2.935, 18.084], [2.563, 8.23, 18.201], [0.705, 0.241, 20.18], [8.473, 7.587, 14.914], [7.952, 3.22, 12.512], [1.476, 4.688, 15.263], [5.904, 8.357, 18.186], [0.738, 3.965, 17.615], [4.325, 4.173, 16.235], [9.386, 5.31, 18.192]]}, "structure_after_r2SCAN": {"cell_angstrom": [10.5, 10.5, 29.0], "elements": "Si Si Si Si O Si O O O O O O O O Si O Si O O O O Si Si O Si O Si Si O Si O Si O O Si O O Si Si O Si O O O Si O Si O O O O O O O O Si O O O Si O O O O O O Si O O O Si O O O O Hf Hf Hf O O Hf O Hf O Hf O O Hf O O Hf Hf O O Hf Hf O O Hf Hf O O O O Hf O O Hf O Hf O O Hf O O O O O O O Hf O O O O Hf Hf O O O O O Hf Hf O O O O O O O O Hf Hf O Dy O O Ta O Dy O Dy Dy Ta Dy O O O O O O O Dy O O", "tags": "1011010101001010100110011001000000101001000111001101111100101101010111101222222221111221111221211111112211122121212122121112112122111222121222221111111111111111111111", "positions_angstrom": [[7.03, 10.341, 10.289], [0.029, 0.477, 6.103], [3.71, 2.848, 11.909], [1.165, 1.215, 9.637], [0.359, 4.674, 5.464], [8.202, 2.694, 13.963], [9.82, 3.483, 7.486], [3.415, -0.226, 15.888], [0.684, 6.24, 7.674], [6.681, 9.313, 11.456], [0.181, 1.954, 5.452], [3.672, 9.9, 7.755], [10.387, 7.556, 9.933], [10.15, 7.222, 5.475], [4.279, 4.083, 9.303], [7.643, 7.976, 5.553], [10.313, 6.17, 9.055], [6.54, 6.491, 7.351], [8.519, 3.264, 5.183], [5.9, 10.391, 9.112], [9.902, 9.04, 12.169], [5.299, 6.483, 8.363], [2.772, 0.63, 7.154], [2.177, 3.494, 11.681], [8.365, 2.337, 11.071], [7.267, 3.893, 7.405], [9.726, 9.904, 8.624], [1.502, 3.992, 10.264], [4.418, 3.445, 7.854], [9.18, 8.419, 5.98], [9.658, 9.838, 5.304], [4.358, 3.107, 6.284], [4.987, 6.878, 5.272], [2.139, 1.494, 8.382], [8.999, 7.707, 15.504], [1.559, 10.446, 6.312], [3.986, 1.268, 12.295], [0.732, 6.16, 6.044], [6.57, 6.749, 5.763], [5.064, 7.939, 9.033], [3.713, 6.039, 5.935], [9.44, 8.628, 7.599], [3.912, 6.239, 7.539], [4.529, 3.06, 10.527], [4.574, 9.478, 9.063], [3.755, 9.714, 10.455], [8.556, 4.02, 8.36], [9.779, 0.637, 7.548], [7.121, 1.328, 10.92], [8.971, 3.82, 14.785], [2.232, 6.563, 5.542], [0.666, 2.745, 9.704], [5.338, 5.312, 9.472], [9.731, 1.536, 11.272], [8.346, 3.28, 9.759], [10.3, 7.559, 11.581], [7.074, 5.351, 5.112], [8.817, 5.601, 8.683], [8.807, 9.211, 14.836], [9.993, 3.36, 5.875], [0.414, 5.171, 10.221], [1.883, 0.925, 11.072], [3.708, 4.437, 5.587], [0.562, 10.204, 9.454], [3.584, 1.677, 6.195], [-0.034, 7.05, 15.186], [7.146, 3.866, 5.781], [2.736, 4.556, 9.402], [8.961, 6.694, 11.991], [8.45, 9.973, 9.584], [3.112, 0.01, 11.693], [5.812, 2.971, 5.55], [8.777, 7.809, 17.118], [-0.011, 6.241, 23.274], [6.992, 6.241, 23.267], [3.492, 10.122, 21.796], [5.241, 2.286, 22.897], [6.991, 10.124, 21.798], [5.241, 3.757, 21.504], [8.744, 6.286, 21.311], [8.74, 2.286, 22.903], [7.003, 2.441, 19.566], [3.479, 9.082, 18.051], [2.17, 2.251, 17.233], [0.111, 9.076, 17.919], [5.242, 6.285, 21.311], [8.742, 3.757, 21.512], [3.51, 3.877, 17.905], [-0.093, 7.632, 19.227], [3.482, 5.145, 19.61], [8.51, 0.679, 15.816], [6.992, 4.872, 21.794], [6.987, 3.434, 23.324], [3.473, -0.111, 19.688], [-0.008, 4.874, 21.799], [6.962, 3.805, 18.063], [1.76, 1.533, 14.203], [2.382, 9.611, 12.797], [8.757, 1.244, 19.17], [1.699, 1.35, 19.238], [4.176, 3.773, 13.134], [8.181, 2.207, 17.34], [1.738, 1.037, 21.314], [1.74, 9.01, 21.513], [6.864, 9.158, 17.916], [6.976, 2.075, 14.838], [0.772, 9.626, 15.593], [-0.011, 10.124, 21.799], [5.243, 1.034, 21.314], [5.258, 6.535, 19.17], [1.738, 6.288, 21.316], [6.995, -0.131, 19.587], [3.491, 4.873, 21.795], [1.757, 4.926, 17.666], [3.493, 6.239, 23.269], [6.772, -0.341, 16.054], [8.74, 9.008, 21.508], [3.492, 3.432, 23.322], [3.459, 2.461, 19.432], [5.242, 9.006, 21.507], [5.21, 1.329, 19.301], [5.139, -0.044, 17.85], [7.028, 5.109, 19.675], [-0.009, 0.992, 23.274], [-0.043, 2.385, 18.979], [8.809, 6.292, 19.153], [1.741, 2.286, 22.899], [7.126, 7.583, 19.199], [6.99, 8.683, 23.324], [-0.012, 8.684, 23.325], [9.099, 1.313, 13.928], [-0.002, 5.195, 19.696], [1.708, 6.365, 19.122], [1.74, 7.536, 22.901], [3.492, 8.681, 23.323], [-0.009, 3.434, 23.327], [8.83, -0.272, 17.705], [6.991, 0.991, 23.273], [3.485, 7.63, 19.449], [3.49, 0.99, 23.268], [1.741, 3.759, 21.51], [8.741, 1.037, 21.317], [5.242, 7.535, 22.897], [8.74, 7.535, 22.897], [1.715, -0.139, 17.877], [5.182, 1.102, 15.881], [5.297, 5.063, 17.784], [0.952, 6.938, 12.536], [1.711, 0.799, 15.883], [3.241, 6.436, 14.489], [0.299, 0.492, 12.786], [-0.113, 1.469, 16.278], [7.864, 8.356, 12.917], [9.833, 5.493, 13.72], [2.979, 4.633, 14.414], [1.817, 8.056, 14.337], [5.3, 2.531, 17.566], [1.819, 7.854, 17.558], [-0.03, -0.127, 19.646], [8.044, 6.781, 14.579], [8.063, 3.237, 12.44], [1.148, 4.466, 14.613], [5.193, 7.966, 17.617], [-0.092, 3.584, 16.99], [3.775, 3.863, 15.842], [8.66, 4.904, 17.657]]}, "notes_on_the_results": {"known_limit": "Where our DFT code holds a lanthanide's 4f shell in the core, it uses pslibrary's PAW files with an added f projector. That projector was set by agreement with VASP, so a repeat in VASP isn't wholly independent. "}, "run_times": ["melt and quench of 2 cells with the learned potential PET-MAD, 64 runs (166 atoms): 2,088 to 6,981 s each on 4 vCPUs (AMD EPYC, Intel Xeon).", "r²SCAN relaxation in our DFT code, 127 runs (166 atoms): 126 to 1,321 s each on 16 vCPUs (AMD EPYC, Intel Xeon).", "HSE06 single point in our DFT code, 4 runs (166 atoms): 553 to 970 s each on 16 vCPUs (AMD EPYC, Intel Xeon)."]}